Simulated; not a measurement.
{"title": "On LaCl₃(10-10), one La atom takes 1 H in exchange for the surface's halide", "sort": "ligand exchange", "process": "A model of a step in thermal atomic layer etching. Materials and reagents are varied systematically, so this pair needn't be a known or workable etch.", "surface": "LaCl₃(10-10). The reacting atom is one of the top La atoms, chosen for its low coordination. It starts with 8 Cl as neighbours, of which no Cl is terminal.", "notation": "Each energy is that of its equation's right side less the left, so it's negative where energy is released. What isn't in square brackets is a gas.", "series": [{"series": "On chlorides, heavier halides and chlorinated surfaces, a metal atom takes 1 H in exchange for the surface's halide", "what_changes": "the surface", "here": "LaCl₃(10-10)"}, {"series": "On LaCl₃(10-10), one La atom takes 1 of an anionic ligand in exchange for the surface's halide", "what_changes": "the ligand", "here": "H"}, {"series": "On LaCl₃(10-10), one La atom takes one H after another", "what_changes": "their number", "here": 1}], "method": {"slab": "The slab was cut from the crystal, at r²SCAN+rVV10's lattice, as a stoichiometric and nonpolar one whose ending the learned potential PET-MAD chose. Both its sides were relaxed in r²SCAN+rVV10 before its lowest atoms were held. For this record DFT relaxed all but the 24 held atoms of the slab's 96 (La₂₄Cl₇₂), in a periodic cell of 14.92 by 15.09 Å at 60° (1.96 nm²) that is 32.5 Å high.", "dft": "Plane-wave PAW DFT in our DFT code, with a cutoff of 570 eV (around which the plane waves fade out), the Γ point alone, Gaussian smearing of 0.02 eV and a dipole correction. Each gas is one molecule in a box, at the same cutoff. Structures were converged on r²SCAN+rVV10's own forces, to 0.03 eV/Å unless a doubt says otherwise, by our optimiser, in which a learned potential only chooses the next point. Each energy is then a single point with a search for lower electronic states, magnetic ones included. The values in HSE06-D3(BJ), rev-vdW-DF2, RPBE and ωB97M-V are such single points on r²SCAN+rVV10's structures, and not those methods' own minima or saddles. RPBE has no dispersion term, so can put a state that dispersion binds, as it does a large adsorbed molecule, far too high.", "search": "Each changed surface was searched with the potential PET-MAD-S 1.6, learned from r²SCAN without spin, with D3(BJ) added, in 192 to 480 relaxations from random starts, short hot dynamics, ligands placed anew and hops of anions. Only forms in which every ligand is whole and bonded to the reacting atom, and no other metal atom has moved by over 1.6 Å, were counted. Those counts include a deeper search, from new starts and with more moves of anions, for the surface without its La atom and 3 Cl. The vacancy was also searched without the limit on moves, which gained 0.1 eV at most. Molecules' shapes and spins were searched with the learned potential OrbMol-v2. DFT relaxed the lowest one or few of each, and its own lowest is given. A lower form may exist.", "crystal": "The bulk crystal is LaCl₃ in the space group P6_3/m, relaxed in r²SCAN+rVV10, with a 4×4×5 mesh of k-points."}, "known_errors": ["This sort missed our check against the temperatures at which chlorosilanes and TiCl₄ begin to etch fluoride powders, which tests only an order. Over 17 cases, the energy of an atom's whole removal from one flat face in r²SCAN+rVV10 put 28 of 38 like pairs (74%) in the measured order, where the mark was 75% and chance gives 50%. Those cases rest on seven slabs, and no other ligand or sort of surface was tested.", "A search with twice the effort and another seed led DFT to a form of one of the changed surfaces over 0.1 eV lower in 11 of 46 repeated cases (by up to 1.33 eV). Those repeats were made without any deeper search. On halides, slabs with 1.5 to 2.1 times the atoms changed 12 cases' energies by 0.076 eV on average (2.1% of their mean size), and by at most 0.22. VASP, on the same structures and where it found the same total moments, changed 26 cases' energies by 0.035 eV on average (1.3% of their mean size), and by at most 0.18. A finer k-mesh changed 24 cases' energies by 0.007 eV on average (0.2% of their mean size), and by at most 0.08.", "With two or more ligands on the atom, one search alone can miss a far lower form. ", "Molecules and crystals passed our check of the changes between like cases, against measured or tabulated enthalpies, which include the vibrations that these energies lack. r²SCAN+rVV10's mean errors, with their shares of the enthalpies' mean size, were 0.17 eV (5%) for 19 sublimations of halides, 0.10 eV (9%) for 13 gaseous dimers and adducts, 0.31 eV (33%) for 9 gas reactions that each exchange two to four F for Cl (half of it from InF₃ alone) and 0.33 eV (35%) for 4 reactions that form gaseous acetylacetonates. In the first two groups its values mostly lie above the enthalpies. On r²SCAN+rVV10's structures the four shares were 4, 8, 50 and 52% in HSE06-D3(BJ); 11, 10, 39 and 46% in rev-vdW-DF2; 43, 42, 41 and 53% in RPBE; 4, 5, 35 and 24% in ωB97M-V.", "Energies are electronic ones, extrapolated to no smearing, with no zero-point, thermal or entropy terms and no spin–orbit coupling. They hold for this slab and coverage, and the slab's size wasn't varied for this case.", "These are differences between minima. No barrier was calculated, nor any decomposition of the ligands, and each gas is the one written molecule, though some would condense or form larger ones."], "values": [{"quantity": "energy to take up the last ligand from its acid", "definition": "[the starting surface] + H₂ → [the surface with 1 H on its La atom and 1 Cl fewer] + HCl", "eV": {"r²SCAN+rVV10": 2.35, "HSE06-D3(BJ)": 2.27, "rev-vdW-DF2": 2.24, "RPBE": 1.76, "ωB97M-V": 2.32}, "agreement": "The 4 methods with dispersion agree on the sign, and span 0.11 eV, or 5% of r²SCAN+rVV10's value. RPBE, without dispersion, has the same sign as r²SCAN+rVV10."}, {"quantity": "energy for the atom to leave with its ligands", "definition": "[the surface with 1 H on its La atom and 1 Cl fewer] → [the surface without its La atom and 3 Cl] + LaHCl₂", "eV": {"r²SCAN+rVV10": 5.07, "HSE06-D3(BJ)": 5.21, "rev-vdW-DF2": 4.69, "RPBE": 2.78, "ωB97M-V": 5.51}, "agreement": "The 4 methods with dispersion agree on the sign, and span 0.82 eV, or 16% of r²SCAN+rVV10's value. RPBE, without dispersion, has the same sign as r²SCAN+rVV10."}, {"quantity": "energy for the atom to leave as its plain halide", "definition": "[the starting surface] → [the surface without its La atom and 3 Cl] + LaCl₃", "eV": {"r²SCAN+rVV10": 4.93, "HSE06-D3(BJ)": 5.1, "rev-vdW-DF2": 4.51, "RPBE": 2.21, "ωB97M-V": 5.44}, "agreement": "The 4 methods with dispersion agree on the sign, and span 0.93 eV, or 19% of r²SCAN+rVV10's value. RPBE, without dispersion, has the same sign as r²SCAN+rVV10."}, {"quantity": "energy of the whole removal from this site", "definition": "[the starting surface] + H₂ → [the surface without its La atom and 3 Cl] + LaHCl₂ + HCl", "eV": {"r²SCAN+rVV10": 7.42, "HSE06-D3(BJ)": 7.48, "rev-vdW-DF2": 6.93, "RPBE": 4.54, "ωB97M-V": 7.82}, "agreement": "The 4 methods with dispersion agree on the sign, and span 0.89 eV, or 12% of r²SCAN+rVV10's value. RPBE, without dispersion, has the same sign as r²SCAN+rVV10."}, {"quantity": "energy of the whole removal from the bulk crystal", "definition": "[one La atom's share of the bulk crystal] + H₂ → LaHCl₂ + HCl", "eV": {"r²SCAN+rVV10": 5.99, "HSE06-D3(BJ)": 6.03, "rev-vdW-DF2": 5.61, "RPBE": 3.83, "ωB97M-V": 6.18}, "agreement": "The 4 methods with dispersion agree on the sign, and span 0.57 eV, or 10% of r²SCAN+rVV10's value. RPBE, without dispersion, has the same sign as r²SCAN+rVV10."}], "states": {"about": "All of these are r²SCAN+rVV10's, unless a key names another method. An atom's number is its place in the cell, and a bonded neighbour is any atom within about 1.3 times the sum of the covalent radii. A slab's gap and edges are those of the whole thin slab at its k-points, surface states and underside included, so they aren't the material's own. Where a molecule has no bound empty level, its LUMO is a state of its box. The dipole is the whole cell's, and is positive where its positive end is on top. Numbers differ from state to state. Positions are those of the reacting atom, its ligands and their bonded neighbours, or of the atoms around a vacancy, with the vacuum along +z.", "each": [{"state": "the starting surface", "formula": "La₂₄Cl₇₂", "bonded_neighbours_Å": {"La22": "8 Cl at 2.87 to 3.00"}, "bonds_that_tie_it_to_the_surface_Å": {"La22": [2.87, 2.87, 2.89, 2.93, 2.95, 2.95, 3.0, 3.0]}, "bader_charges_e": {"La22": 2.14}, "gap_eV": {"r²SCAN+rVV10": 4.34, "HSE06-D3(BJ)": 5.71}, "band_edges_from_the_vacuum_eV": {"r²SCAN+rVV10": {"highest_filled": -8.01, "lowest_empty": -3.68}, "HSE06-D3(BJ)": {"highest_filled": -8.57, "lowest_empty": -2.87}}, "dipole_e_Å": -0.01, "positions_Å": "La22 11.19 1.09 16.20; Cl56 10.42 -1.09 14.37; Cl57 13.23 -1.09 16.48; Cl65 12.98 1.09 13.88; Cl75 10.42 3.28 14.37; Cl76 13.23 3.28 16.48; Cl77 8.31 1.09 15.90; Cl85 10.32 -1.09 17.85; Cl89 10.31 3.28 17.85"}, {"state": "the surface with 1 H on its La atom and 1 Cl fewer", "formula": "La₂₄HCl₇₁", "other_starts_relaxed_by_dft_lie_higher_by_eV": [0.06, 0.07, 0.11], "bonded_neighbours_Å": {"La22": "H96 2.57, Cl84 2.82, Cl88 2.82, Cl56 2.90, Cl75 2.90, Cl65 2.95, Cl57 3.08, Cl76 3.08"}, "bonds_that_tie_it_to_the_surface_Å": {"La22": [2.82, 2.82, 2.9, 2.9, 2.95, 3.08, 3.08]}, "ligands'_bonds_to_metal_atoms_Å": ["H: H96–La13 2.60, H96–La21 2.60, H96–La22 2.57"], "rise_from_its_starting_place_Å": -0.17, "bader_charges_e": {"La22": 2.12, "H96": -0.63}, "gap_eV": {"r²SCAN+rVV10": 3.99, "HSE06-D3(BJ)": 5.3}, "band_edges_from_the_vacuum_eV": {"r²SCAN+rVV10": {"highest_filled": -7.63, "lowest_empty": -3.64}, "HSE06-D3(BJ)": {"highest_filled": -8.11, "lowest_empty": -2.81}}, "dipole_e_Å": 0.08, "positions_Å": "La13 7.56 -1.02 14.09; La21 7.56 3.20 14.09; La22 10.98 1.09 16.04; Cl56 10.43 -1.13 14.26; Cl57 13.13 -1.08 16.47; Cl65 12.98 1.09 13.87; Cl75 10.43 3.31 14.26; Cl76 13.13 3.26 16.47; Cl84 10.07 -1.01 17.68; Cl88 10.07 3.20 17.67; H96 8.54 1.10 15.25"}, {"state": "H₂", "formula": "H₂", "bonded_neighbours_Å": {"H1": "H2 0.74"}, "bader_charges_e": {"H1": 0.0, "H2": 0.0}}, {"state": "HCl", "formula": "HCl", "bonded_neighbours_Å": {"H1": "Cl2 1.28"}, "bader_charges_e": {"H1": 0.29, "Cl2": -0.29}}, {"state": "the surface without its La atom and 3 Cl", "formula": "La₂₃Cl₆₉", "other_starts_relaxed_by_dft_lie_higher_by_eV": [0.01, 0.19, 0.56], "bonded_neighbours_Å": {"Cl55": "La13 2.77, La14 2.88", "Cl73": "La21 2.77, La20 2.88", "Cl63": "La17 2.80, La16 2.80", "Cl85": "La20 2.76, La16 2.98", "Cl81": "La14 2.76, La17 2.98", "La14": "Cl81 2.76, Cl54 2.85, Cl55 2.88, Cl59 2.89, Cl82 2.90, Cl56 2.90, Cl76 2.94", "La20": "Cl85 2.76, Cl61 2.85, Cl73 2.88, Cl84 2.89, Cl68 2.89, Cl70 2.90, Cl69 2.93", "La16": "9 Cl at 2.80 to 3.09"}, "gap_eV": {"r²SCAN+rVV10": 4.16, "HSE06-D3(BJ)": 5.48}, "dipole_e_Å": 0.16, "positions_Å": "La14 18.58 9.74 15.98; La16 22.20 16.32 14.21; La20 18.58 18.67 15.98; Cl55 17.50 12.23 15.02; Cl63 20.38 14.20 14.05; Cl73 17.50 16.18 15.02; Cl81 20.50 11.62 16.61; Cl85 20.50 16.79 16.61"}, {"state": "LaHCl₂", "formula": "LaHCl₂", "bonded_neighbours_Å": {"La1": "H2 2.08, Cl3 2.58, Cl4 2.58"}, "bader_charges_e": {"La1": 2.0, "H2": -0.61, "Cl3": -0.69, "Cl4": -0.69}, "homo_lumo_gap_eV": {"r²SCAN+rVV10": 3.56, "HSE06-D3(BJ)": 4.18}, "positions_Å": "La1 8.03 7.56 7.90; H2 9.73 8.42 7.06; Cl3 6.28 7.05 6.08; Cl4 7.21 8.96 9.91"}, {"state": "LaCl₃", "formula": "LaCl₃", "bonded_neighbours_Å": {"La1": "Cl3 2.58, Cl4 2.58, Cl2 2.58"}, "bader_charges_e": {"La1": 2.07, "Cl4": -0.69}}]}, "run_times": ["r²SCAN+rVV10 relaxation in our DFT code, with the learned potential PET-MAD choosing the steps, 13 runs (92 to 96 atoms): 38 to 117 s each on 16 vCPUs (AMD EPYC, Intel Xeon).", "r²SCAN+rVV10 single point in our DFT code, with a search for lower electronic states, 13 runs (92 to 96 atoms): 76 to 249 s each on 16 vCPUs (AMD EPYC, AMD EPYC 9755, Intel Xeon).", "search for low forms with the learned potential PET-MAD and D3(BJ), 5 runs (92 to 96 atoms): 737 to 2,035 s each on 16 vCPUs (AMD EPYC, Intel Xeon).", "search for low forms with the learned potential PET-MAD and D3(BJ) (96 atoms): 1,406 s on 32 vCPUs (AMD EPYC).", "rev-vdW-DF2 single point in our DFT code, with a search for lower electronic states, 4 runs (92 to 96 atoms): 58 to 152 s each on 16 vCPUs (AMD EPYC, AMD EPYC 9755).", "RPBE single point in our DFT code, with a search for lower electronic states, 4 runs (92 to 96 atoms): 40 to 79 s each on 16 vCPUs (AMD EPYC, Intel Xeon 6975P-C).", "HSE06-D3(BJ) single point in our DFT code, with a search for lower electronic states, 3 runs (92 to 96 atoms): 18 to 22 s each on one H200.", "ωB97M-V single point in our DFT code, with a search for lower electronic states, 2 runs (96 atoms): 46 to 48 s each on one H100.", "HSE06-D3(BJ) single point in our DFT code, with a search for lower electronic states (96 atoms): 637 s on 16 vCPUs (AMD EPYC 9755).", "search for a molecule's low forms with the learned potential OrbMol-v2, 4 runs (2 to 4 atoms): 9 to 16 s each on 8 vCPUs (AMD EPYC).", "r²SCAN+rVV10 relaxation of a molecule in our DFT code, with the learned potential OrbMol-v2 choosing the steps, 4 runs (2 to 4 atoms): 10 to 29 s each on 16 vCPUs (AMD EPYC, Intel Xeon).", "r²SCAN+rVV10 single point of a molecule in our DFT code, with a search for lower electronic states, 4 runs (2 to 4 atoms): 37 to 163 s each on 8 vCPUs (AMD EPYC, Intel Xeon).", "rev-vdW-DF2 single point of a molecule in our DFT code, with a search for lower electronic states, 4 runs (2 to 4 atoms): 16 to 135 s each on 8 vCPUs (AMD EPYC, Intel Xeon).", "RPBE single point of a molecule in our DFT code, with a search for lower electronic states, 4 runs (2 to 4 atoms): 8 to 13 s each on 8 vCPUs (AMD EPYC).", "HSE06-D3(BJ) single point of a molecule in our DFT code, with a search for lower electronic states, 4 runs (2 to 4 atoms): 17 to 31 s each on 8 vCPUs (AMD EPYC).", "ωB97M-V single point of a molecule in our DFT code, with a search for lower electronic states, 4 runs (2 to 4 atoms): 60 to 438 s each on 8 vCPUs (AMD EPYC, Intel Xeon).", "ωB97M-V single point in our DFT code, with a search for lower electronic states, 2 runs (92 atoms): 45 to 48 s each on one H200.", "r²SCAN+rVV10 single point of the bulk crystal in our DFT code, with a search for lower electronic states (8 atoms): 7 s on 16 vCPUs (AMD EPYC).", "rev-vdW-DF2 single point of the bulk crystal in our DFT code, with a search for lower electronic states (8 atoms): 5 s on 16 vCPUs (AMD EPYC).", "RPBE single point of the bulk crystal in our DFT code, with a search for lower electronic states (8 atoms): 5 s on 16 vCPUs (AMD EPYC).", "HSE06-D3(BJ) single point of the bulk crystal in our DFT code, with a search for lower electronic states (8 atoms): 97 s on 16 vCPUs (AMD EPYC).", "ωB97M-V single point of the bulk crystal in our DFT code, with a search for lower electronic states (8 atoms): 18 s on one H200."]}